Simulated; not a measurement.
{"formula": "Sc2GeTe4", "space_group": "C2/m", "property": "point defect", "of": {"defect": "Ga on Ge's site"}, "method": {"name": "HSE06 supercell at one k-point, with the atoms held where r²SCAN+rVV10 left them after a search in PBEsol, and corrected for its size", "program": "VASP 6.6.1, with our DFT code for the band gap and the permittivities, and pydefect 0.10.1 for the correction"}, "notes": ["Charges from +1 to −1 were calculated, in a supercell of 56 atoms whose images lie 11.0 Å apart. There, at one mean-value k-point, away from Γ, VASP relaxed eight defect structures with PBEsol, and then, with r²SCAN+rVV10, the best at each charge that the defect held. A relaxation stops, often at its first step in the second functional, once it is predicted to gain under 4 meV more in the first or 8 meV in the second, and that gain is counted. One that runs out of steps may have up to 50 meV left. The size correction (after Kumagai and Oba) uses a static permittivity of 24 to 72 by axis.", "Only the nearest neighbours are listed, so longer bonds may be left out.", "The remaining notes are on the crystal's structure and ground state.", "With spin–orbit coupling a gap in r²SCAN+rVV10 is usually too narrow, so it needn't be nearer the real one than the gap without."], "caution": "Some of these results are doubtful; see the notes after them.", "values": {"host_band_gap_eV": 0.8, "stable_charges": [0, -1], "transition_levels": [{"charges": "0/-1", "above_valence_band_eV": null, "below_conduction_band_eV": null}]}, "structure": {"cell": {"a": 15.418, "b": 4.139, "c": 7.21, "beta": 116.27}, "sites": [["Sc", "4i", 0.2596, 0, 0.2782], ["Ge", "2a", 0, 0, 0], ["Te", "4i", 0.1211, 0, 0.4554], ["Te", "4i", 0.3653, 0, 0.0242]], "relaxed_in": "r²SCAN+rVV10", "starting_structure": "a calculated one from the Alexandria database"}, "ground_state": {"method": "r²SCAN+rVV10", "program": "our DFT code", "energy_above_hull_meV_per_atom": 52, "magnetic_order": "none"}, "notes_on_the_results": {"notes": ["VASP then ran HSE06 on two of the defect's structures and on the perfect cell, with the atoms held. Those are the states that were stable in r²SCAN or might become so, and the hybrid hasn't tested any other charge. The valence-band top is the perfect cell's highest level, moved by r²SCAN's step from its k-point to the true top, and the gap of 0.8 eV is HSE06's by our DFT code. These values leave out spin–orbit coupling, which narrows the ground state's gap by 0.12 eV.", "A carrier is widely spread in the hybrid. In so small a cell its exchange with itself and the size correction then make its level too deep, so that isn't settled. In our tests such acceptors came out 0.15 to 0.35 eV deeper than measured.", "As the Fermi level rises through the gap, the defect's charge goes from 0 to −1. (0/−1) isn't settled, and came out 0.33 eV above the valence-band top and 0.47 eV below the conduction-band bottom. No positive state was found to be stable in the gap.", "Counting from the valence-band top, the study from r²SCAN+rVV10's energies, in the same gap, has (0/−1) at 0.18 eV.", "At a charge of −1, it has 6 Te at 3.03 Å and 2 Sc at 3.54 Å, where Ge had 6 Te at 2.99 Å and 2 Sc at 3.60 Å. At a charge of 0, with one unpaired electron and 31% of the atoms' spin on one Ga, it has 6 Te at 2.99 Å and 2 Sc at 3.59 Å, where Ge had 6 Te at 2.99 Å and 2 Sc at 3.60 Å.", "At a charge of 0 a carrier has a wide orbital, which in so small a cell gains up to 0.08 eV too much by exchange with itself, so it may be bound that much less.", "The remaining notes are on the crystal's structure and ground state.", "In r²SCAN+rVV10, a gap as narrow as this crystal's is often half the real one, or less."], "on_the_method": {"known_error": "Twenty donors' levels were 0.13 eV from measured ones on average, but the eight deeper than 0.1 eV were 0.3 off and the worst 1.2."}}, "run_times": {"this_property": ["Our DFT code, r²SCAN single point, 2 runs (7 atoms): 8 s (48 k-points) and 14 s (200 k-points) on 4 vCPUs.", "Our DFT code, r²SCAN single point with band energies, 3 runs (7 atoms, 135 k-points): from 15 s (bands at 205 k-points) to 39 s (bands at 52 k-points) on 4 vCPUs, summing to 74 s.", "Our DFT code, HSE06 single point with band energies (7 atoms, 80 k-points, bands at 5 k-points): 1.9 min on 16 vCPUs (AMD EPYC).", "Our DFT code, r²SCAN single point with band energies (7 atoms, 108 k-points, bands at 4 k-points): 11 s on 4 vCPUs (AMD EPYC).", "Our DFT code, r²SCAN DFPT Γ-point phonons, permittivity and Born charges with their ground state (7 atoms, 135 k-points, 525-point k-mesh for the density and further k-points of its own for the field's response): 1.7 min on 16 vCPUs (Intel Xeon).", "pydefect, finite-size charge corrections, 9 runs: 2 s each on 4 vCPUs (AMD EPYC), summing to 18 s.", "Its runs, timed or not, include those on the perfect crystal, and the semilocal search for the defect's structures."]}}